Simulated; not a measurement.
{"formula": "Cs2PbZnBr6", "space_group": "Fm-3m", "property": "orbital make-up of the electronic states", "method": {"name": "r²SCAN+rVV10, with Löwdin's projections of the states", "program": "our DFT code", "known_error": "In our tests on 61 crystals, our DFT code and VASP agreed within 0.05 eV on a centre and 1 point on a share nine times in ten, but another choice of orbitals often changes a share by 10 to 60% of itself, and typically moves a centre by 0.1 eV, or by 0.3 for an early metal's d and 0.7 for a metal's p."}, "notes": ["Our DFT code projects the states on free atoms' orbitals, made orthogonal by Löwdin's method, and our own script averages over energy, so counts and shares are approximate.", "A shell's centre is the mean energy of the middle 80% of its filled states, over all its element's atoms, and its marks are the means around their 10% and 90% points. Its count includes its share of the bonds, so a formally empty shell has one too.", "In our tests against measurement (in arXiv:1505.05245 and arXiv:2007.11150), r²SCAN put the d states of Zn and Cd 1.6 to 3.2 eV too high.", "Energies are from the valence-band top, and states are counted down to −17 eV. A shell may have gaps between its marks, so its centre is a mean and needn't be a level. Weight in a distant band can pull a mark far out, and the centre too.", "The shares of the highest filled and the lowest empty state are means over any states that are degenerate with them. Those within 0.3 eV can differ, since a flatter band nearby can outweigh that state.", "The empty d shell of Cs isn't projected on, so the other atoms' shares take in part of that weight.", "These states are calculated without spin–orbit coupling, which would split Br 4p, Cs 5p and Pb 6p.", "The remaining notes are on the crystal's structure and ground state.", "Without spin–orbit coupling, the gap in r²SCAN+rVV10 of a halide of Tl or Pb is typically about 10% too narrow.", "With spin–orbit coupling a gap in r²SCAN+rVV10 is usually too narrow, so it needn't be nearer the real one than the gap without."], "caution": "Some of these results are doubtful; see the notes after them.", "structure": {"cell": {"a": 11.102}, "sites": [["Cs", "8c", 0.25, 0.25, 0.25], ["Pb", "4a", 0, 0, 0], ["Zn", "4b", 0.5, 0.5, 0.5], ["Br", "24e", 0.2656, 0, 0]], "relaxed_in": "r²SCAN+rVV10", "starting_structure": "a calculated one from the Alexandria database"}, "values": {"filled_shells": {"Cs 5p": {"electrons_per_atom": 6.0, "centre_eV": -7.23, "lower_mark_eV": -7.3, "upper_mark_eV": -7.2}, "Pb 6s": {"electrons_per_atom": 1.9, "centre_eV": -6.65, "lower_mark_eV": -8.6, "upper_mark_eV": -0.8}, "Pb 6p": {"electrons_per_atom": 1.4, "centre_eV": null, "lower_mark_eV": null, "upper_mark_eV": -1.7}, "Zn 3d": {"electrons_per_atom": 10.0, "centre_eV": -6.17, "lower_mark_eV": -6.3, "upper_mark_eV": -6.0}, "Br 4p": {"electrons_per_atom": 5.6, "centre_eV": -1.79, "lower_mark_eV": -3.8, "upper_mark_eV": -0.9}}, "shares_within_0.3_eV_of_the_valence_band_top_percent": {"Br 4p": 77, "Pb 6s": 17, "Zn 3d": 3, "Pb 6p": 1, "the rest": 2}, "shares_within_0.3_eV_of_the_conduction_band_bottom_percent": {"Pb 6p": 46, "Br 4p": 9, "the rest": 45}, "shares_of_the_highest_filled_state_percent": {"Br 4p": 78, "Pb 6s": 17, "Zn 3d": 3, "the rest": 2}, "shares_of_the_lowest_empty_state_percent": {"Pb 6p": 48, "Br 4p": 6, "the rest": 47}}, "ground_state": {"method": "r²SCAN+rVV10", "program": "our DFT code", "energy_above_hull_meV_per_atom": 48, "magnetic_order": "none"}, "notes_on_the_results": {"notes": ["Part of Pb 6p lies far down, among the s bands, which pull its lower mark down to −14.2 eV, and can pull its centre too, which comes out at −4.66 eV, so neither is given as a value.", "The highest energy at which Cs 5p holds most of the states is −7.15 eV, and the next band begins 0.80 eV above that.", "The rest of the states lies in shells that aren't named, such as most elements' outer s, or in no orbital, as between the atoms. At the conduction-band bottom it is so large that the named shells are a poor description. Most metals' empty p shells aren't projected on, so their neighbours' counts and shares take in part of that weight."]}, "run_times": {"this_property": ["Our DFT code, r²SCAN+rVV10 single point with density of states (10 atoms, 4×4×4 k-mesh, 9×9×9 k-mesh for the density of states): 7 s on 16 vCPUs (AMD EPYC)."]}}